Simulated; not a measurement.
{"formula": "Zr2Si2SeS", "space_group": "P4mm", "property": "relaxed structure and formation energy", "method": {"name": "r²SCAN", "program": "dft", "known_error": "On compounds other than oxides and halides in our tests, it missed measured formation enthalpies by 0.06 eV per atom and volumes by 1.6% on average. Its competing phases and elements may have used any of our builds. Put on one zero, their energies agreed within 0.13 meV per atom in nine of ten, but about one magnetic run in fifty ended in another state."}, "notes": ["A learned potential took the relaxation's first steps, and DFT finished it. No distortion of lower symmetry was looked for, except any that an order of spins or orbitals brings, so the crystal may be unstable against one.", "The hull is built from a list of measured and predicted phases of these elements, in the same method. Most of those were relaxed by a learned potential and then loosely by DFT, which in a few left the potential's cell as it was.", "In our tests the cohesive energies of 22 transition metals missed by 0.4 eV per atom on average, and a compound carries its elements' errors in proportion.", "The states at the Fermi level are averaged over about 0.1 eV.", "A label such as Zr1 counts that element's sites, in the structure's order.", "Our list of phases has no other structure of this formula, so none was compared."], "structure": {"cell": {"a": 3.578, "c": 8.404}, "sites": [["Zr", "1a", 0, 0, 0], ["Zr", "1b", 0.5, 0.5, 0.4836], ["Si", "2c", 0.5, 0, 0.7408], ["Se", "1a", 0, 0, 0.3591], ["S", "1b", 0.5, 0.5, 0.106]], "relaxed_in": "r²SCAN", "before_relaxation": {"source": "a calculated one from the Open Quantum Materials Database", "space_group": "P4mm", "cell": {"a": 3.584, "c": 8.406}, "sites": [["Zr", "1a", 0, 0, 0], ["Zr", "1b", 0.5, 0.5, 0.4827], ["Si", "2c", 0.5, 0, 0.7405], ["Se", "1a", 0, 0, 0.3571], ["S", "1b", 0.5, 0.5, 0.1072]]}}, "values": {"formation_energy_eV_per_atom": -1.271, "energy_above_hull_meV_per_atom": 10, "cohesive_energy_eV_per_atom": 5.64, "band_gap_eV": 0.0, "states_at_fermi_level_per_eV_per_atom": 0.1, "unenhanced_sommerfeld_coefficient_mJ_per_K2_per_mol_of_atoms": 0.23, "density_g_per_cm3": 5.4, "volume_Å3_per_atom": 17.93, "magnetic_order": "none", "dimensions_of_bonding": 3, "is_polar": true, "nearest_neighbours_Å": {"Si–Si": 2.53, "Zr–S": 2.68, "Zr–Se": 2.74}, "neighbours": {"Zr1": "4 S at 2.68 Å, 4 Si at 2.82 Å, 1 Se at 3.02 Å and 4 Zr at 3.58 Å", "Zr2": "4 Se at 2.74 Å, 4 Si at 2.81 Å, 1 S at 3.17 Å and 4 Zr at 3.58 Å", "Si": "4 Si at 2.53 Å and 4 Zr (2 at 2.81 and 2 at 2.82 Å)", "Se": "5 Zr (4 at 2.74 and 1 at 3.02 Å)", "S": "5 Zr (4 at 2.68 and 1 at 3.17 Å) [SZr₅ square pyramid]"}, "lowest_mixture_of_other_formulas": [{"formula": "ZrSiS", "space_group": "P4/nmm", "share_of_atoms": 0.5, "formation_energy_eV_per_atom": -1.357, "structure_is_from": "the Materials Project"}, {"formula": "ZrSiSe", "space_group": "P4/nmm", "share_of_atoms": 0.5, "formation_energy_eV_per_atom": -1.205, "structure_is_from": "the Materials Project"}], "energy_above_that_mixture_meV_per_atom": 10}, "notes_on_the_results": {"notes": ["Through its 1 Se and 4 S, Zr1 shares edges with 8 Zr, and corners with 4 Zr (Zr–S–Zr 141°). Through its 4 Se and 1 S, Zr2 shares edges with 8 Zr, and corners with 4 Zr (Zr–Se–Zr 135°). That count leaves out Si.", "The formation energy is relative to ω-Zr (lower in r²SCAN than its usual form), diamond Si, trigonal Se and orthorhombic S₈.", "No lower state came from starting with parallel spins.", "It has no gap, as the valence and conduction bands overlap, by at least 0.24 eV."]}, "run_times": {"relaxation_and_ground_state": ["The learned potential PET-MAD, first guess at the structure, which DFT may not use (6 atoms): 11 s on 4 vCPUs (AMD EPYC).", "r²SCAN single point, 5 runs (6 atoms): from 8 s (100 k-points, spin-polarised) to 11 s (784 k-points) on 4 vCPUs (AMD EPYC), summing to 47 s.", "r²SCAN relaxation (6 atoms, 384 k-points, 5 steps): 16 s on 4 vCPUs (AMD EPYC).", "r²SCAN relaxation (6 atoms, 784 k-points, 5 steps): 10 s on 16 vCPUs (AMD EPYC).", "r²SCAN single point with band energies, 3 runs (6 atoms, 384 k-points): from 11 s (bands at 27 k-points) to 14 s (bands at 205 k-points) on 4 vCPUs (AMD EPYC), summing to 37 s.", "r²SCAN single point with band energies (6 atoms, 384 k-points, bands at 615 k-points): 10 s on 16 vCPUs (AMD EPYC).", "Together these used 13 vCPU-minutes."]}}